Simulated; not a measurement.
{"film": "amorphous InGaZnO₄ (cooled at 3 K/ps)", "defect": "one H in an oxygen vacancy", "series": "Single H atoms in oxygen vacancies in amorphous InGaZnO₄ (cooled at 3 K/ps), from site to site", "method": "Plane-wave PAW DFT in our DFT code, at the one k-point (¼, ¼, ¼) and at the film's own fixed lattice. r²SCAN found the structures, with the middle of a smooth cutoff at 330 eV in the searches and then at 540 eV. HSE06, DD-PBE0 and HISS are single points at those structures, at 510 eV. DD-PBE0 has 1/ε∞ = 0.275 of exact exchange, by the film's calculated ε∞, and HISS is a double range-separated hybrid. An even number of electrons was relaxed without spin, and then tested for a lower magnetic state in r²SCAN, but in the hybrids only at saddles with a narrow gap. \"HSE06, relaxed\" is no single point, but has each structure converged again in HSE06. At each charge DFT relaxed starting structures about the site, and for a full shell that stayed there a learned potential proposed more. The lowest form at the site was taken, which needn't be the lowest in the cell. Where hops were searched, it then settled, step by step, into any lower minimum that it reaches with its electrons kept, either over less than 0.2 eV or, if that minimum is no hop away, by a way no higher than its lowest hop. Values are for the settled form unless they say otherwise. Only forms with the H on metal were searched, and a hydroxyl beside trapped electrons may lie lower. Further electrons count as the defect's if a metal within 4.2 Å of the H has a good share of them, so their trap may be a new bond beside it. Some starts at −1 moved metals or an O by 1 to 3 Å to make room for one, and how fast such a form arises is unknown. The learned potential followed up only the first round of those starts, and only where that gave a new or lower form. A formation energy has the Fermi level at the conduction edge, counts O from ½O₂ and H from ½H₂ at rest, and has Kumagai and Oba's correction for a charge's images. A level (q/q′) is the Fermi level at which those charges tie. Levels are counted from the same method's conduction edge in the perfect cell, with its atoms at rest, so a negative one is in the gap and a positive one in the band. That edge is at Γ, from a 2×2×2 mesh. Electrons that spread over more than a quarter of the atoms are the band's, and give no value. Atoms' shares and charges, lengths and harmonic wavenumbers are r²SCAN's. A free energy adds the ideal gas and three modes for each atom that comes or goes, and no other change in the film's vibrations or edges. To see whether the glass itself had relaxed, each full shell's form was undone, with any missing O put back in the best of up to 25 holes. A form one hop away wasn't, and may include such a gain. It's the end of one of the lowest few hops, and others may end lower. In, Ga and Zn count as bonded to O within 2.65, 2.35 and 2.5 Å, and to H within 2.45, 2.2 and 2.25. A bond to O is broken or made if it passes that by 0.15 Å on both sides. Coordinates are in Å from the O, the vacant site, the H or the middle of two H.", "film's_making": "The film is modelled by 8 cubic, periodic and stoichiometric cells of 168 atoms, with no surface and no hydrogen of their own. A learned potential cooled each from a melt, at 3 K/ps from 1,900 to 700 K, at no pressure. r²SCAN relaxed the cells to zero pressure, though a cube keeps a shear stress of about 1 GPa, and aged them: it put a vacancy (neutral, and +2) or a proton at each O, or a hydride beside each metal atom, relaxed, undid that and relaxed again, and kept any form that was over 0.04 eV lower with no O–O or metal–metal bond. A wider search can still find lower ones. A sputtered or ALD film isn't made so, and its structure may differ.", "known_errors": "At 34 sites r²SCAN's search was repeated with twice the effort and another seed. Of their 60 forms, 49 kept their energy within 0.05 eV. Seven came out lower, by up to 0.4 eV (about 30% of r²SCAN's gap), and four higher, by up to 0.75. Forms in five compositions were relaxed again in cells eight times as large, in r²SCAN at the lower cutoff and with no new search. Some bare vacancies then gave their electrons to the band, and fell by 0.4 to 1.5 eV (30% of r²SCAN's gap or more), so the small cell can hold forms that a film wouldn't. They were all three neutral ones whose filled level lay within 0.3 eV of the conduction edge, three of 13 from there to 0.7, and seven of nine at +1 within 0.6, but none of 13 deeper forms. With electrons kept at the defect, 39 levels moved by 0.05 eV (root mean square; 4% of that gap), and 81 formation energies by 0.06, but 20 others, in which more than five atoms move over 0.5 Å, by 0.18 (15%). At the same structures, 16 r²SCAN levels differed in VASP by 0.04 eV, and 40 formation energies by 0.07 (root mean squares; 3 and 5% of the gap). From each method's conduction edge, 29 levels lay on average 0.57 eV higher in r²SCAN than in the RPA with G₀W₀'s edge, and 0.40 higher in HSE06 (19 and 14% of G₀W₀'s gap). DD-PBE0's and HISS's differed from the RPA's by 2 and 5% of it (root mean squares), though their gaps are 17% wider. Those tests were made before starts that rearrange the film were added at −1. With about twice the starts, that form's energy then stayed within 0.05 eV at 11 of 16 sites, fell at two, by up to 0.7 eV (about half of r²SCAN's gap), and rose at three, by up to 0.5. In cells eight times as large, 20 forms with two electrons trapped beside one H were relaxed again too. Five of the nine whose filled level lay over r²SCAN's conduction edge or within 0.3 eV of it gave them to the band, but none of 11 deeper ones. With their electrons kept, their levels moved by 0.05 eV (root mean square; 3% of r²SCAN's gap). ", "lab_check": "We found no measured thermodynamic level or formation energy of this defect in an amorphous film, so those and their trends with composition are unchecked. In crystalline ZnO, r²SCAN makes H on an O site a shallow donor, as is observed. Five of hydrogen's harmonic wavenumbers in crystalline ZnO and In₂O₃ were 5.3% from measured ones in r²SCAN (root mean square, with the stretches' anharmonicity taken out), which just misses our bar of 5%. This defect's two were 8% low and 5% high. HSE06's gap of amorphous InGaZnO₄ is 21% under measured ones, and DD-PBE0's and HISS's are 8 to 9% over.", "cell": {"atoms": "In24 Ga24 Zn24 O96", "side_Å": 12.85, "film's_density_g/cm³": 5.88}, "site": "cell 3, site 111 (InGaZn2), an O that was chosen at random, apart from its cell's others", "that_O_in_the_perfect_film": {"its_metals_(and_how_many_O_each_has)": "Ga at 1.90 Å (5 O), Zn at 1.92 Å (4 O), Zn at 2.01 Å (4 O), In at 2.30 Å (6 O)", "Bader_charge_e": -1.31, "electron's_potential_energy_over_the_mean_at_O_eV": -0.24, "atoms_within_3.5_Å_xyz": "O 0.00 0.00 0.00; Ga -0.02 1.40 -1.28; Zn 1.66 -0.65 0.73; Zn -0.49 -1.28 -1.47; In -1.41 -1.17 1.38; O -1.53 0.39 -2.19; O 1.70 -2.19 -0.55; O -1.62 -2.37 -0.40; O 1.13 2.68 -0.50; O -2.75 0.76 0.79; O -0.55 -0.11 2.96; O 3.14 0.42 -0.18; O 1.01 0.94 -2.87; O -1.43 2.66 -1.03; Ga 2.51 2.05 0.48; Zn 0.10 1.65 2.86; Ga -2.94 1.04 -1.11; O 2.21 -1.14 2.45"}, "cell's_gap_eV": {"r²SCAN": 1.47, "HSE06": 2.58, "DD-PBE0": 3.52, "HISS": 3.5, "HSE06, relaxed": 2.67}, "calculated_static_permittivity_in_the_correction": 12.8, "charges": [{"charge": "+1", "starting_structures": "28", "hydrogen_is": "H on metal", "hydrogen": [{"nearest_O_Å": 2.523, "its_metals": "Ga at 1.71 Å (4 O), Zn at 1.82 Å (4 O), Zn at 1.89 Å (4 O)", "Bader_charge_e": -0.49}], "from_the_chosen_site_Å": 0.46, "film's_change": {"furthest_move": "Zn by 1.08 Å", "move_over_0.5_Å": "3 Zn, 1 In, 4 O and 1 Ga", "bonds_broken": "2 In–O, 1 Ga–O and 3 Zn–O", "bonds_made": "3 In–O and 7 Zn–O"}, "atoms_within_3.5_Å_xyz": "H 0.00 0.00 0.00; Ga -0.22 1.27 -1.11; Zn 1.06 -0.73 1.28; Zn -0.55 -1.46 -1.07; O -1.68 0.12 -1.87; O 1.31 -2.20 -0.07; O 0.99 2.47 -0.30; O -0.49 -0.66 2.68; O 0.78 0.74 -2.68; O 1.66 1.07 2.15; Ga 2.38 1.74 0.58; O -1.57 2.52 -0.76; O -1.84 -2.56 -0.22; O 3.14 0.29 -0.26; Zn -0.15 1.30 2.97; O -3.07 0.56 0.97; Ga -3.23 0.57 -0.92; In -1.53 -2.47 1.84", "H's_wavenumbers_cm⁻¹": [1553, 984, 664], "formation_energy_eV": {"r²SCAN": 3.38, "HSE06": 3.38, "DD-PBE0": 3.78, "HISS": 3.89, "HSE06, relaxed": 3.4}, "of_which_the_images'_correction_in_r²SCAN_eV": 0.08, "a_lower_form_one_hop_away": {"hop": "from H on metal to a hydroxyl", "barrier_in_r²SCAN_eV": 1.47, "formation_energy_eV": {"r²SCAN": 3.15, "HSE06": 3.07, "DD-PBE0": 3.47, "HISS": 3.53, "HSE06, relaxed": 3.06}}, "to_add_for_a_free_energy_eV": {"note": "Those two gases can't be in equilibrium together. In H₂, water sets a far lower potential for O, which wasn't calculated."}}, {"charge": "0", "starting_structures": "6, of which 6 gave electrons to the conduction band", "no_form": "r²SCAN found none here, and the hybrids weren't tried."}, {"charge": "−1", "starting_structures": "69, of which 45 gave electrons to the conduction band, 3 went to another place or bonding and 5 trapped their charge elsewhere in the film", "hydrogen_is": "H on metal", "hydrogen": [{"nearest_O_Å": 2.444, "its_metals": "Zn at 1.75 Å (3 O), In at 1.77 Å (4 O), Zn at 1.91 Å (4 O)", "Bader_charge_e": -0.44}], "trapped_electrons": {"of_the_highest_filled_level": "Ga with 4 O has 20% (and gains 0.74 e), Zn with 3 O has 14% (and gains 0.42 e)", "closest_of_those_metals": "Ga–Zn at 2.53 Å, against 3.33 in the perfect film"}, "from_the_chosen_site_Å": 0.87, "film's_change": {"furthest_move": "Zn by 0.69 Å", "move_over_0.5_Å": "2 Zn, 2 O and 1 In", "bonds_broken": "1 In–O and 1 Ga–O", "bonds_made": "1 In–O and 2 Zn–O"}, "atoms_within_3.5_Å_xyz": "H 0.00 0.00 0.00; Zn 1.71 0.39 0.08; In -0.93 -0.93 1.18; Zn -0.02 -0.76 -1.75; O -1.18 -1.97 -0.83; O 2.03 -1.37 -0.97; Ga 0.80 2.05 -1.60; O -2.32 1.38 0.39; O -0.17 0.47 2.69; O -0.92 0.89 -2.46; O 2.42 -0.26 1.76; O 0.57 -2.31 2.02; Ga -2.43 1.41 -1.53; Zn 0.54 2.19 2.37; Zn 1.82 -2.77 0.47; Ga 1.19 -0.78 3.17", "H's_wavenumbers_cm⁻¹": [1715, 982, 736], "trapped_electrons'_Kohn–Sham_level_eV": {"r²SCAN": -0.01, "HSE06": -0.6, "DD-PBE0": -1.43, "HISS": -1.13, "HSE06, relaxed": -0.61}, "formation_energy_eV": {"r²SCAN": 5.46, "HSE06": 5.12, "DD-PBE0": 4.78, "HISS": 5.18, "HSE06, relaxed": 5.08}, "of_which_the_images'_correction_in_r²SCAN_eV": 0.1, "to_add_for_a_free_energy_eV": {"for its H, against 0.05 bar of H₂": {"100 °C": 0.33}, "note": "Those two gases can't be in equilibrium together. In H₂, water sets a far lower potential for O, which wasn't calculated."}}], "level_(+1/−1)_from_the_conduction_edge_eV": {"r²SCAN": 1.04, "HSE06": 0.87, "DD-PBE0": 0.5, "HISS": 0.64, "HSE06, relaxed": 0.84}, "that_level_with_the_lower_forms_one_hop_away_eV": {"r²SCAN": 1.15, "HSE06": 1.03, "DD-PBE0": 0.66, "HISS": 0.82, "HSE06, relaxed": 1.01}, "stable_charge_at_the_conduction_edge,_before_any_hop": {"r²SCAN": "+1", "HSE06": "+1", "DD-PBE0": "+1", "HISS": "+1", "HSE06, relaxed": "+1"}, "those_methods_agree_on_it": true, "formation_energy_of_this_site's_vacancy_with_no_H,_before_any_settling_elsewhere,_by_charge_eV": {"+2": {"r²SCAN": 3.34, "HSE06": 3.46, "DD-PBE0": 4.27, "HISS": 4.28, "HSE06, relaxed": 3.46}, "0": {"r²SCAN": 3.85, "HSE06": 3.64, "DD-PBE0": 3.69, "HISS": 3.95, "HSE06, relaxed": 3.6}}, "energy_of_filling_it_from_H₂,_for_each_H,_with_electrons_at_the_conduction_edge_eV": {"from charge 0 to +1": {"r²SCAN": -0.47, "HSE06": -0.26, "DD-PBE0": 0.09, "HISS": -0.07, "HSE06, relaxed": -0.2}, "from charge +2 to +1": {"r²SCAN": 0.04, "HSE06": -0.09, "DD-PBE0": -0.49, "HISS": -0.39, "HSE06, relaxed": -0.06}}, "notes": ["At charge +1, the film doesn't go back once the defect is undone, but in r²SCAN stays 0.17 eV over where it began.", "At charge −1, in r²SCAN, the highest filled level lies over the conduction edge or within 0.3 eV of it, so in a larger cell the band may take its electrons.", "At charge −1, a start whose charge was trapped further off, and so doesn't count as this defect's, lay 0.9 eV lower in the search."], "note_on_the_runs": "A run of rough relaxations has up to four, with the time of all and the steps of the longest.", "run_times": ["rough r²SCAN relaxations of a search, in our DFT code, 21 runs (168 atoms): 49 to 610 s each on 8 vCPUs (AMD EPYC).", "relaxations with a learned potential, and not DFT, 2 runs (168 atoms): 7 s each on one shared H100.", "rough r²SCAN relaxations of a search, in our DFT code, 35 runs (168 atoms): 198 to 4,236 s each on 4 vCPUs (AMD EPYC, Intel Xeon).", "r²SCAN relaxation and single point, in our DFT code, 4 runs (168 atoms): 168 to 261 s each on 8 vCPUs (AMD EPYC).", "single points in HSE06, DD-PBE0, HISS, with the search for lower states, in our DFT code, 2 runs (168 atoms): 37 to 42 s each on one H200.", "HSE06 relaxation and single point, in our DFT code, 2 runs (168 atoms): 21 to 23 s each on one H200.", "r²SCAN force constants by finite differences, in our DFT code, 3 runs (168 atoms): 185 to 226 s each on 8 vCPUs (AMD EPYC).", "single points in HSE06, DD-PBE0, HISS, with the search for lower states, in our DFT code (168 atoms): 43 s on one H100.", "HSE06 relaxation and single point, in our DFT code (168 atoms): 25 s on one H100.", "the molecule O₂ in each method, in our DFT code (2 atoms): 256 s on 8 vCPUs (AMD EPYC).", "the molecule H₂ in each method, in our DFT code (2 atoms): 149 s on 8 vCPUs (AMD EPYC).", "single points in r²SCAN, HSE06, DD-PBE0, HISS, with the search for lower states, in our DFT code (168 atoms): 117 s on one H200.", "single points in HSE06, with the search for lower states, in our DFT code (168 atoms): 40 s on one H200."]}